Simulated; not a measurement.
{"formula": "Bi2Te2S", "space_group": "R3m", "property": "one free layer's structure and bands, and the energy to peel it off the crystal", "method": {"name": "r²SCAN+rVV10", "program": "dft", "known_error": "In our tests its exfoliation energies lay within the wide scatter of measurements for three crystals and 35% under the one measurement for a fourth, the gaps of 11 monolayers were on average a fifth narrower than tunnelling spectra give on a substrate (which itself narrows them), and the ionisation energies of three dichalcogenides were within 0.15 eV of the usual values on a substrate, so that with the narrow gaps their affinities came out 0.4 to 0.6 eV too large, while wide-gap BN's ionisation energy was 1.5 eV too small."}, "notes": ["A layer's two faces differ, and the crystal's layers all point one way, so the free layer's energy includes that of the field across it, which the crystal lacks.", "The layer is polar, so its ionisation energies and affinities are for its lower face and then its upper one, by the heights in its structure.", "The layer's values leave out spin–orbit coupling, which can narrow a gap by up to about 1 eV, and move its edges, where they have Bi or Te states.", "The shortest contact between the crystal's layers is Te–S.", "The layer was relaxed with about 14 Å of vacuum between its images, keeping its symmetry, and wasn't tested for distortions or unstable vibrations. Its cell is converged to about 0.3% by its stress, with any steps made between relaxations in fixed cells.", "The space group and the ground state are the bulk crystal's, as are the sizes of the errors in the later notes, though their warnings about the method hold for the layer too.", "The remaining notes are on the crystal's structure and ground state.", "Without spin–orbit coupling, the gap in r²SCAN+rVV10 of a compound of Pb, Bi or Po can be far wider than the real one, as it is in PbTe and Bi₂Te₃.", "With spin–orbit coupling a gap in r²SCAN+rVV10 is usually too narrow, so it needn't be nearer the real one than the gap without."], "caution": "Some of these results are doubtful; see the notes after them.", "values": {"exfoliation_energy_meV_per_Å2": 20.9, "exfoliation_energy_meV_per_atom": 66, "layer_band_gap_eV": 1.47, "layer_gap_is_direct": null, "layer_least_direct_gap_eV": 1.5, "layer_least_direct_gap_at": "a point 0.2 of the way from Γ to M", "layer_ionisation_energy_eV": [6.36, 5.51], "layer_electron_affinity_eV": [4.89, 4.04], "layer_step_in_vacuum_level_eV": 0.85, "layer_magnetic_order": "none", "layer_thickness_between_outermost_nuclei_Å": 7.28, "layer_strain_when_freed_percent": -0.5, "layer_spacing_in_the_crystal_Å": 10.03, "shortest_contact_between_layers_Å": 3.71}, "structure": {"free_layer": {"layer_group_in_its_standard_setting": "p3m1", "cell": {"a": 4.252, "b": 4.252, "gamma": 120.0}, "columns": ["element", "x", "y", "height_Å"], "atoms": [["Bi", 0.3333, 0.6667, -2.362], ["Bi", 0.0, 0.0, 1.858], ["Te", 0.6667, 0.3333, -0.252], ["Te", 0.3333, 0.6667, 3.639], ["S", 0.0, 0.0, -3.639]], "relaxed_in": "r²SCAN+rVV10"}, "bulk_crystal": {"cell": {"a": 4.272, "c": 30.088}, "sites": [["Bi", "3a", 0, 0, 0], ["Bi", "3a", 0, 0, 0.1934], ["Te", "3a", 0, 0, 0.3917], ["Te", "3a", 0, 0, 0.5951], ["S", "3a", 0, 0, 0.8171]], "relaxed_in": "r²SCAN+rVV10", "starting_structure": "a calculated one from the Alexandria database"}}, "ground_state": {"method": "r²SCAN+rVV10", "program": "dft", "energy_above_hull_meV_per_atom": 51, "magnetic_order": "none"}, "notes_on_the_results": {"notes": ["The layer's gap comes out indirect, with its valence top at a point 0.2 of the way from Γ to K and its conduction bottom at Γ, but by under 0.1 eV, too little for the method to settle.", "The layer's gap in HSE06 isn't given, since that is set up only for a layer with a gap of its own whose two faces' vacuum levels differ by under 0.5 eV.", "In the DFT code's r²SCAN+rVV10, with no dipole correction, the layer's gap is 0.45 eV with spin–orbit coupling and 1.47 eV without. The gaps alone don't show whether it has inverted the bands. Without the dipole correction, the field of the layer's images can move both these results, so neither can be set against the 1.47 eV that it has with that correction.", "The gap with spin–orbit coupling isn't given as a value, since its run lacks a dipole correction.", "The remaining notes are on the crystal's structure and ground state.", "The crystal lies 51 meV per atom above another structure of this formula, a measured one (COD 9012420) in space group R-3m."]}, "run_times": {"this_property": ["r²SCAN+rVV10 single point, 8 runs (5 atoms): from 6 s (36 k-points, cell with vacuum) to 10 s (108 k-points) on 4 vCPUs (AMD EPYC), summing to 63 s.", "r²SCAN+rVV10 relaxation in a fixed cell, 3 runs (5 atoms, 36 k-points, cell with vacuum): from 9 s (5 steps) to 14 s (6 steps) on 4 vCPUs (AMD EPYC), summing to 35 s.", "r²SCAN+rVV10 single point with band energies, 6 runs (5 atoms, 36 k-points, cell with vacuum): from 13 s (bands at 30 k-points) to 20 s (bands at 33 k-points) on 4 vCPUs (AMD EPYC), summing to 88 s.", "r²SCAN+rVV10+SOC single point with band energies (5 atoms, 25 k-points, bands at 9 k-points, cell with vacuum): 18 s on 4 vCPUs (AMD EPYC).", "r²SCAN+rVV10+SOC single point with band energies (5 atoms, 25 k-points, with a search for the band edges over many further k-points, cell with vacuum): 8 s on 16 vCPUs (AMD EPYC).", "Together these used 16 vCPU-minutes."]}}